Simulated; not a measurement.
{"formula": "LaAu5Zn", "space_group": "I-4m2", "property": "relaxed structure and formation energy", "method": {"name": "r²SCAN", "program": "dft", "known_error": "On alloys and other crystals with few anions or none in our tests, it missed measured formation enthalpies by 0.05 eV per atom and volumes by 1.5% on average. Its competing phases and elements may have used any of our builds. Put on one zero, their energies agreed within 0.13 meV per atom in nine of ten, but about one magnetic run in fifty ended in another state."}, "notes": ["A learned potential took the relaxation's first steps, and DFT finished it. No distortion of lower symmetry was looked for, except any that an order of spins or orbitals brings, so the crystal may be unstable against one.", "The values with spin–orbit coupling rest on a further run, with no atom moved. All the others leave it out.", "The hull is built from a list of measured and predicted phases of these elements, in the same method. Most of those were relaxed by a learned potential and then loosely by DFT, which in a few left the potential's cell as it was.", "In our tests the cohesive energies of 22 transition metals missed by 0.4 eV per atom on average, and a compound carries its elements' errors in proportion.", "The states at the Fermi level are averaged over about 0.1 eV.", "A label such as Au1 counts that element's sites, in the structure's order.", "The formation energy is relative to double hcp La, fcc Au and hcp Zn.", "Our list of phases has no other structure of this formula, so none was compared."], "caution": "Some of these results are doubtful; see the notes after them.", "structure": {"cell": {"a": 7.16, "c": 5.345}, "sites": [["La", "2a", 0, 0, 0], ["Au", "2c", 0, 0.5, 0.25], ["Au", "8g", 0.3041, 0.3041, 0], ["Zn", "2d", 0, 0.5, 0.75]], "relaxed_in": "r²SCAN", "before_relaxation": {"source": "a calculated one, made by putting other elements into a structure from the Materials Project or the Crystallography Open Database and relaxing it with the learned potential PET-OMat", "space_group": "I-4m2", "cell": {"a": 7.226, "c": 5.368}, "sites": [["La", "2a", 0, 0, 0], ["Au", "2c", 0, 0.5, 0.25], ["Au", "8g", 0.3048, 0.3048, 0], ["Zn", "2d", 0, 0.5, 0.75]]}}, "values": {"formation_energy_eV_per_atom": -0.54, "energy_above_hull_meV_per_atom": 2, "cohesive_energy_eV_per_atom": 3.76, "band_gap_eV": 0.0, "states_at_fermi_level_per_eV_per_atom": 0.36, "unenhanced_sommerfeld_coefficient_mJ_per_K2_per_mol_of_atoms": 0.85, "density_g_per_cm3": 14.41, "volume_Å3_per_atom": 19.57, "magnetic_order": "none", "formation_energy_with_spin_orbit_eV_per_atom": -0.549, "band_gap_with_spin_orbit_eV": 0.0, "states_at_fermi_level_with_spin_orbit_per_eV_per_atom": 0.37, "dimensions_of_bonding": 3, "is_polar": false, "nearest_neighbours_Å": {"Au–Zn": 2.67, "Au–Au": 2.81, "La–Au": 3.08}, "neighbours": {"La": "12 Au (4 at 3.08 and 8 at 3.33 Å)", "Au1": "2 Zn at 2.67 Å and 8 Au at 2.91 Å", "Au2": "6 Au (2 at 2.81, 2 at 2.89 and 2 at 2.91 Å), 2 Zn at 2.91 Å and 3 La (1 at 3.08 and 2 at 3.33 Å)", "Zn": "10 Au (2 at 2.67 and 8 at 2.91 Å)"}, "shortest_distances_of_other_pairs_Å": {"La–Zn": 3.82}, "lowest_mixture_of_other_formulas": [{"formula": "LaAu9Zn3", "space_group": "C2/m", "share_of_atoms": 0.401, "formation_energy_eV_per_atom": -0.375, "structure_is_from": "Alexandria"}, {"formula": "La14Au51", "space_group": "P-6", "share_of_atoms": 0.364, "formation_energy_eV_per_atom": -0.712, "structure_is_from": "the Materials Project"}, {"formula": "La2Au9Zn3", "space_group": "C222", "share_of_atoms": 0.235, "formation_energy_eV_per_atom": -0.563, "structure_is_by_analogy": true}], "energy_above_that_mixture_meV_per_atom": 2}, "notes_on_the_results": {"notes": ["In a separate calculation of its elastic constants at 0 K, a strain lowered the structure's energy, so it came out mechanically unstable. These values are for it undistorted.", "The relaxed crystal is itself among the listed phases, one built by analogy with a form of EuAu₅Cd.", "No lower state came from starting with parallel spins."]}, "run_times": {"relaxation_and_ground_state": ["The learned potential PET-MAD, first guess at the structure, which DFT may not use (7 atoms): 17 s on 4 vCPUs (AMD EPYC).", "r²SCAN single point, 5 runs (7 atoms): from 8 s (256 k-points, light settings) to 17 s (96 k-points, spin-polarised) on 4 vCPUs (AMD EPYC), summing to 63 s.", "r²SCAN relaxation (7 atoms, 7×7×7 k-mesh, 5 steps): 22 s on 4 vCPUs (AMD EPYC).", "r²SCAN single point with band energies (7 atoms, 320 k-points, bands at 150 k-points): 37 s on 4 vCPUs (AMD EPYC).", "r²SCAN single point with density of states (7 atoms, 6×6×6 k-mesh, 12×12×12 k-mesh for the density of states): 27 s on 4 vCPUs (AMD EPYC).", "r²SCAN+SOC single point with density of states (7 atoms, 6×6×6 k-mesh, 12×12×12 k-mesh for the density of states): 34 s on 16 vCPUs (AMD EPYC).", "Together these used 20 vCPU-minutes."]}}